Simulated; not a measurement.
{"formula": "La3MgAg", "space_group": "Cmcm", "property": "Bader charges", "method": {"name": "r²SCAN, with Bader's analysis of the density", "program": "our DFT code", "known_error": "In our tests on over 100 crystals, our DFT code's and VASP's mean charges of an element differed by 0.01 e in the median, and by about 0.3 e at most, in perchlorates, where our DFT code's match a calculation with all the electrons."}, "notes": ["Sites are numbered by element in the order of the structure's list, and are given only where an element's atoms differ by 0.05 e or more.", "A Bader charge is not an oxidation state: in a salt it's usually smaller, and in an alloy it also counts how the atoms share the space.", "Our own script averages the atoms' charges, and gives any maximum of the density on a bond between two like atoms of a non-metal or metalloid to those atoms.", "Electrons between the atoms, as in an electride, count as an atom's unless the density has a maximum there."], "caution": "The crystal's structure or ground state is in some doubt; see the notes after the results.", "values": {"mean_charges_e": {"La": 0.65, "Mg": -0.47, "Ag": -1.49}, "charges_of_unlike_sites_e": {"La1": 0.49, "La2": 0.97, "La3": 0.5}, "mean_basin_volumes_Å3": {"La": 31.8, "Mg": 26.9, "Ag": 34.4}}, "structure": {"cell": {"a": 5.513, "b": 20.654, "c": 5.508}, "sites": [["La", "4c", 0, 0.0603, 0.25], ["La", "4c", 0, 0.2496, 0.25], ["La", "4c", 0, 0.4368, 0.25], ["Mg", "4c", 0, 0.8469, 0.25], ["Ag", "4c", 0, 0.6548, 0.25]], "relaxed_in": "r²SCAN", "starting_structure": "a calculated one from the Alexandria database"}, "ground_state": {"method": "r²SCAN", "program": "our DFT code", "energy_above_hull_meV_per_atom": 57, "magnetic_order": "ferrimagnetic"}, "notes_on_the_results": {"notes": ["The remaining notes are on the crystal's structure and ground state.", "DFT often gives a metal weak moments that the real one lacks, so this one's may not be real."]}, "run_times": {"this_property": ["Our DFT code, r²SCAN single point with Bader charges (20 atoms, 160 k-points, spin-polarised): 2.4 min on 16 vCPUs (AMD EPYC)."]}}